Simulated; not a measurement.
{"formula": "Rb3Hg2Cl7", "space_group": "I4/mmm", "property": "refractive index and optical absorption", "method": {"name": "r²SCAN+rVV10 by independent particles, moved to HSE06's gap, without excitons, local fields, phonons or spin–orbit coupling", "program": "dft", "known_error": "In our tests on 54 crystals with direct gaps over 1.2 eV, it missed the refractive index measured below the gap by 3% on average, while Abbe numbers were about a quarter too high, and absorption near the edge was often only half the measured."}, "notes": ["If p, d or f levels of Hg form a band edge, spin–orbit coupling mixes them, which can shrink the spread between polarisations.", "The onsets share the error of HSE06's gap. In our tests on 150 semiconductors to which it gave 1 to 4 eV, HSE06 missed the measured gap by 0.3 eV on average, and was up to about 1 eV too narrow in ionic ones."], "caution": "Some of these results are doubtful; see the notes after them.", "values": {"refractive_index_at_long_wavelengths": 1.84, "electronic_permittivity": 3.37, "refractive_index_at_589_nm": 1.91, "refractive_index_at_589_nm_by_polarisation": {"across c": 1.92, "along c": 1.9}, "birefringence_at_long_wavelengths": 0.004, "birefringence_at_589_nm": 0.011, "abbe_number": null, "onset_of_direct_absorption_at_1_per_μm_eV": 3.01, "onset_above_band_gap_eV": 1.4, "onset_of_direct_absorption_at_10_per_μm_eV": 3.49, "direct_absorption_at_589_nm_per_μm": 0, "efficiency_of_an_ideal_solar_cell_0.5_μm_thick_by_direct_absorption_percent": 2.1}, "structure": {"cell": {"a": 5.272, "c": 26.189}, "sites": [["Rb", "2a", 0, 0, 0], ["Rb", "4e", 0, 0, 0.1774], ["Hg", "4e", 0, 0, 0.3984], ["Cl", "2b", 0, 0, 0.5], ["Cl", "4e", 0, 0, 0.3003], ["Cl", "8g", 0, 0.5, 0.0947]], "relaxed_in": "r²SCAN+rVV10", "starting_structure": "a calculated one from the Alexandria database"}, "ground_state": {"method": "r²SCAN+rVV10", "program": "dft", "energy_above_hull_meV_per_atom": 28, "magnetic_order": "none"}, "notes_on_the_results": {"notes": ["Every transition is moved up by 0.78 eV, which makes the least direct gap 2.99 eV, as in HSE06. The band gap in HSE06 is 1.61 eV, and without phonons nothing is absorbed between the two.", "The transition across r²SCAN+rVV10's least direct gap, at Γ, is allowed: its Kane energy 2|p|²/m is 1.01 eV, as a mean over polarisations (1.5 across c and 0.00 along c). That is summed over the 2 transitions within about 0.03 eV of the lowest. Another strong transition lies only 0.13 eV higher, and isn't counted.", "Some polarisation reaches 1 per μm at 3.00 eV, and at 3.11 eV all of them do, a spread of 0.11 eV. By axis, it is first reached at 3.00 eV across c and 3.11 eV along c.", "Up to 10 eV, the mean ε₂, smoothed by 0.1 eV, has peaks of 1.2 at 3.6 eV, 3.1 at 4.8 eV, 2.8 at 5.3 eV and 1.9 at 7.2 eV.", "The mean index rises by 0.0742 from 656 to 486 nm, for an Abbe number of 12.3, which doesn't count, since with phonons the crystal would absorb some of that light across its indirect gap.", "Sunlight (AM1.5G) offers 25.3 mA/cm² above the band gap of 1.61 eV, of which a film 500 nm thick on a mirror, with no reflection at its front, absorbs 1.8 by direct transitions. With only the radiative loss of a perfect absorber with that gap, a film's efficiency would be 2.1%. With so indirect a gap a real film also absorbs with a phonon's help, as silicon does, and could be far more efficient.", "Spin–orbit coupling, which is left out, narrows the least direct gap by 0.05 eV, and may move the onsets by as much.", "The remaining notes are on the crystal's structure and ground state.", "At its size, the gap in r²SCAN+rVV10 is typically 20 to 40% too narrow, by our tests, and can be under half the real one."]}, "run_times": {"this_property": ["HSE06 single point with band energies (12 atoms, 49 k-points, bands at 5 k-points): 29 s on 16 vCPUs (Intel Xeon).", "r²SCAN+rVV10 single point with independent-particle optics (12 atoms, 100 k-points, 50-point k-mesh for the optics, 122 bands, k·p interpolation between the k-points): 56 s on 4 vCPUs (Intel Xeon).", "r²SCAN+rVV10 single point with independent-particle optics (12 atoms, 100 k-points, 1 k-point for the optics, 24 empty bands): 38 s on 4 vCPUs (Intel Xeon).", "Together these used 14 vCPU-minutes."]}}